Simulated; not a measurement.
{"formula": "BaCaVF7", "space_group": "P2_1/c", "property": "relaxed structure and formation energy", "method": {"name": "r²SCAN+U (U = 1 eV on V)", "program": "dft", "known_error": "On oxides and halides with a U in our tests, it missed measured formation enthalpies by 0.03 eV per atom and volumes by 1% on average. Its competing phases and elements may have used any of our builds. Put on one zero, their energies agreed within 0.13 meV per atom in nine of ten, but about one magnetic run in fifty ended in another state."}, "notes": ["The hull is built from a list of measured and predicted phases of these elements, in the same method. Most of those were relaxed by a learned potential and then loosely by DFT, which in a few left the potential's cell as it was.", "The energies of the metals with a U, and of O₂, F₂ and Cl₂, each have a shift that is fitted to measured formation enthalpies.", "In our tests on fluorides of Cr and Co, the method favoured the metal's higher valence by about 0.2 eV per metal atom, which bears on the energy above the hull.", "A label such as F1 counts that element's sites, in the structure's order.", "The formation energy is relative to bcc Ba, fcc Ca, V's fitted energy and F₂'s fitted energy.", "Our list of phases has no other structure of this formula, so none was compared.", "The relaxed crystal is itself among the listed phases, one from the Materials Project.", "In our tests on five chlorides and bromides, the gap in r²SCAN with a U was up to 1.5 eV too narrow. We have tested no fluoride, whose gap may be several eV too narrow.", "r²SCAN+U can choose the wrong magnetic order, or give one to a crystal that really has none."], "caution": "Some of these results are doubtful; see the notes after them.", "values": {"formation_energy_eV_per_atom": -3.827, "energy_above_hull_meV_per_atom": 30, "band_gap_eV": 1.88, "gap_is_direct": true, "least_direct_gap_eV": 1.88, "density_g_per_cm3": 4.2, "volume_Å3_per_atom": 14.28, "magnetic_order": "ferromagnetic", "kind_of_order_is_decided_in_this_method": false, "net_moment_μB_per_formula_unit": 2.0, "dimensions_of_bonding": 3, "is_polar": false, "nearest_neighbours_Å": {"V–F": 1.89, "Ca–F": 2.21, "Ba–F": 2.6}, "neighbours": {"Ba": "11 F at 2.60 to 3.28 Å [2 more F at 3.92 to 4.03 Å]", "Ca": "7 F at 2.21 to 2.47 Å [1 more F at 3.03 Å]", "V": "6 F at 1.89 to 2.00 Å [VF₆ octahedron, angles 82 to 103°]", "F1 and F7": "1 V at 1.93 to 2.00 Å, 1 Ca at 2.29 to 2.47 Å and 2 Ba at 2.94 to 3.12 Å", "F2": "1 Ca at 2.21 Å and 2 Ba at 2.60 Å", "F3": "1 V at 1.98 Å and 2 Ca at 2.27 and 2.45 Å", "F4": "1 V at 1.94 Å, 1 Ca at 2.34 Å and 2 Ba at 2.78 and 3.28 Å", "F5": "1 V at 1.95 Å, 1 Ca at 2.27 Å and 1 Ba at 2.87 Å", "F6": "1 V at 1.89 Å and 2 Ba at 2.72 and 2.73 Å"}, "shortest_distances_of_other_pairs_Å": {"Ca–V": 3.35, "Ba–V": 3.79, "Ca–Ca": 3.92}, "lowest_mixture_of_other_formulas": [{"formula": "BaVF5", "space_group": "P2_12_12_1", "share_of_atoms": 0.7, "formation_energy_eV_per_atom": -3.684, "structure_is_by_analogy": true}, {"formula": "CaF2", "space_group": "Fm-3m", "share_of_atoms": 0.3, "formation_energy_eV_per_atom": -4.259, "structure_is_from": "the Materials Project"}], "energy_above_that_mixture_meV_per_atom": 30}, "structure": {"cell": {"a": 5.571, "b": 10.867, "c": 9.439, "beta": 92.04}, "sites": [["Ba", "4e", 0.2296, 0.155, 0.4761], ["Ca", "4e", 0.2175, 0.5731, 0.3643], ["V", "4e", 0.3035, 0.6532, 0.7052], ["F", "4e", 0.0248, 0.7372, 0.7726], ["F", "4e", 0.1046, 0.5206, 0.1458], ["F", "4e", 0.151, -0.0101, 0.1086], ["F", "4e", 0.2218, 0.7355, 0.5278], ["F", "4e", 0.4118, 0.1084, 0.897], ["F", "4e", 0.4031, 0.5568, 0.8632], ["F", "4e", 0.4985, 0.7047, 0.2789]], "relaxed_in": "r²SCAN+U (U = 1 eV on V)", "before_relaxation": {"source": "a calculated one from the Materials Project", "space_group": "P2_1/c", "cell": {"a": 5.775, "b": 10.681, "c": 10.013, "beta": 91.95}, "sites": [["Ba", "4e", 0.2347, 0.1658, 0.4929], ["Ca", "4e", 0.2098, 0.5885, 0.3265], ["V", "4e", 0.3078, 0.6241, 0.694], ["F", "4e", 0.0329, 0.71, 0.7642], ["F", "4e", 0.1004, 0.5374, 0.1221], ["F", "4e", 0.1544, 0.0334, 0.1293], ["F", "4e", 0.2105, 0.7042, 0.5214], ["F", "4e", 0.4024, 0.086, 0.8956], ["F", "4e", 0.4189, 0.5383, 0.856], ["F", "4e", 0.4903, 0.7239, 0.2596]]}}, "notes_on_the_results": {"notes": ["DFT reaches this structure both by itself and after a learned potential has taken the relaxation's first steps. No distortion of lower symmetry was looked for, except any that an order of spins or orbitals brings, so the crystal may be unstable against one.", "The lowest orders that were compared lie within 1 meV per magnetic atom of each other, so in this method the crystal would order only below about 10 K, if at all, unless other pairs of spins couple more strongly.", "The crystal's relaxation moved far from the starting structure.", "Through its 11 F, Ba shares a face with 1 V, edges with 4 Ba, 3 Ca and 2 V, and corners with 2 Ba, 3 Ca and 2 V. Through its 7 F, Ca shares edges with 3 Ba, 1 Ca and 2 V, and corners with 3 Ba and 2 V. Through its 6 F, V shares a face with 1 Ba, edges with 2 Ba and 2 Ca, and corners with 2 Ba and 2 Ca.", "The magnetic order is undecided, since the lowest states are too close to rank with confidence.", "Occupations of the d shells' natural orbitals, out of 1 for each spin, with U = 1 eV on V: V, majority 0.99 × 2, 0.22, 0.18, 0.12 and minority 0.19, 0.17, 0.10, 0.07 × 2.", "The electrons with a U may settle in several states, and this is the lowest that a search found in this cell.", "The band gap is direct, at Γ. Both edges of the gap belong to the majority spin."]}, "run_times": {"relaxation_and_ground_state": ["The learned potential PET-OMat, first guess at the structure, which DFT may not use (40 atoms): 16 s on 4 vCPUs (AMD EPYC).", "r²SCAN+U single point, 25 runs (spin-polarised): from 11 s (40 atoms, 12 k-points, light settings) to 2.7 min (40 atoms, 72 k-points) on 16 vCPUs (AMD EPYC), summing to 16 min.", "r²SCAN+U single point (40 atoms, 20 k-points, light settings): 26 s on 4 vCPUs (AMD EPYC).", "r²SCAN+U search for the lowest filling of the orbitals, 3 runs (40 atoms, 4 k-points, spin-polarised, light settings): 46 s to 8.1 min each on 4 vCPUs (AMD EPYC), summing to 14 min.", "r²SCAN+U relaxation, 2 runs (40 atoms, spin-polarised): 37 s (12 k-points, 7 steps) and 45 s (20 k-points, 6 steps) on 16 vCPUs (AMD EPYC).", "r²SCAN+U single point with band energies, 2 runs (40 atoms, 72 k-points, spin-polarised): 33 s (bands at 11 k-points) and 1.7 min (bands at 74 k-points) on 16 vCPUs (AMD EPYC).", "Together these used 6.1 vCPU-hours."]}}